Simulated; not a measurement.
{"formula": "VO(SeO3)", "space_group": "P2_1/c", "property": "band gap and magnetic moments under pressure", "method": {"name": "r²SCAN+U (U = 1 eV on V), from cells of slightly less and more volume with the shape and atoms relaxed, at 0 K", "program": "dft", "known_error": "In our tests of r²SCAN on nine mostly stiff crystals without moments, the gap's dE/d ln V was on average 1.0 eV from the measured one and its dE/dP 7 meV per GPa, though a soft crystal's error per GPa can be many times that, and those tests say nothing of a magnet's slopes."}, "notes": ["The remaining notes are on the crystal's structure and ground state.", "r²SCAN+U can choose the wrong magnetic order, or give one to a crystal that really has none.", "A U can give moments to a compound with one d electron that really has none, as it does the metal SrVO₃, and VO₂, whose ions really pair."], "caution": "The crystal's structure or ground state is in some doubt; see the notes after the results.", "structure": {"cell": {"a": 3.958, "b": 9.815, "c": 8.063, "beta": 98.71}, "sites": [["V", "4e", 0.0284, 0.0039, 0.3051], ["Se", "4e", 0.1896, 0.7095, 0.5309], ["O", "4e", 0.0169, 0.1293, 0.5035], ["O", "4e", 0.1113, 0.1154, 0.8944], ["O", "4e", 0.1253, 0.6646, 0.3258], ["O", "4e", 0.4355, 0.5063, 0.805]], "relaxed_in": "r²SCAN+U (U = 1 eV on V)", "starting_structure": "a calculated one from the Materials Project"}, "values": {"gap_slope_with_pressure_meV_per_GPa": -84.4, "gap_slope_with_log_volume_eV": 4.01, "least_direct_gap_slope_with_log_volume_eV": 3.95, "log_moment_slope_with_log_volume": 0.16, "hydrostatic_bulk_modulus_GPa": 47.6}, "ground_state": {"method": "r²SCAN+U", "program": "dft", "energy_above_hull_meV_per_atom": 8, "band_gap_eV": 1.71, "magnetic_order": "ferromagnetic", "kind_of_order_is_decided_in_this_method": false}, "notes_on_the_results": {"notes": ["With 2% less and more volume (steps of 0.02 in ln V), and the shape and atoms relaxed, in the same magnetic order, the pressure changes by +1.07 and −0.84 GPa, which is a bulk modulus of 47.6 GPa. Each 1% of volume changes a by 0.73%, b by 0.08% and c by 0.15%, and the angles too.", "The r²SCAN+U gap changes by −83 meV when squeezed and by +77 meV when stretched, so dE/d ln V is 4.01 eV and dE/dP is −84.4 meV per GPa.", "The least direct gap changes by −82 meV when squeezed and by +75 meV when stretched, so its dE/d ln V is 3.95 eV and its dE/dP is −83.0 meV per GPa.", "The integral of the spin density's size, which is 0.22 μB per atom, changes by −0.36% when squeezed and by +0.30% when stretched, so d ln m/d ln V is 0.16. The net moment doesn't change.", "The remaining notes are on the crystal's structure and ground state.", "The magnetic order is undecided, since the lowest states are too close to rank with confidence.", "The gap depends on the order: in r²SCAN+U and on the same k-points, another state, with opposed spins and no net moment, has a gap that is 0.18 eV wider."]}, "run_times": {"this_property": ["r²SCAN+U relaxation in a fixed cell, 9 runs (24 atoms, 144 k-points, spin-polarised): from 38 s (2 steps) to 1.8 min (6 steps) on 16 vCPUs (AMD EPYC), summing to 11 min.", "r²SCAN+U single point with band energies, 3 runs (24 atoms, 144 k-points, spin-polarised): from 33 s (bands at 53 k-points) to 39 s (bands at 79 k-points) on 16 vCPUs (AMD EPYC), summing to 1.8 min.", "Together these used 3.4 vCPU-hours."]}}